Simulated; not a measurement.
{"material": "amorphous Al₂O₃ on In₂AsP", "family": "amorphous insulators on silicon, germanium and other cubic channels", "design": {"channel": "In2AsP", "host": "Al", "guest": null, "share": 0.4, "nitrogen": 0}, "what": "one periodic stack of amorphous Al₂O₃ and In₂AsP(001), with two interfaces", "formula": "Al70In48As20O117P20", "method": "A stack is periodic, with two abrupt interfaces on In₂AsP(001), and has no native oxide, interlayer, hydrogen or fixed charge. Both of the channel's faces end in In. The insulator has just enough extra anions to take the electrons of the faces' cut bonds. The channel is an unstrained, ordered cell of eight atoms, and not a random alloy. The insulator was melted and quenched between the faces by the learned potential PET-MAD, with every mass set to 25 u, under restraints that keep the channel whole, its back bonds free of anions, the anions apart and the film unpolarised. Then r²SCAN relaxed it for up to about eight steps at one k-point, with the channel's inner planes held, and lined up the two sides by the potentials at their atoms. The insulator's edges are medians over 6 cells of the glass alone, which PET-MAD quenched and r²SCAN relaxed. They are from PBE0 with 1/ε∞ of exact exchange, in one snapshot of PET-MAD's zero-point and 300 K vibrations. The channel's edges are HSE06's at r²SCAN's lattice, with the valence edge raised as spin–orbit coupling raises r²SCAN's. The code is our DFT code, but for the channel's lattice and spin–orbit shift and the glass's ε∞, which are VASP's.", "check_against_measurements": {"summary": "This method failed its check, against internal photoemission from one group on 12 channels and photoemission from seven groups on silicon. Between channels, a change in the insulator's conduction edge over the channel's valence edge was 0.68 eV off (root mean square), where 0.5 was allowed and predicting no change gives 0.70. A change of insulator was 0.69 eV off for electrons, against 0.64, and 0.87 for holes, against 0.92. Without silica, both were about twice as far off as predicting no change. Against internal photoemission, the conduction edges of insulators other than silica lay 0.5 eV too low on silicon, on average, and 0.5 eV too high on germanium. Barriers for holes were 0.7 eV too high on average, and Al₂O₃'s and HfO₂'s on silicon 0.9 to 2.3 eV too high. Nine of the alloy channels weren't compared, SiGe among them. The channel's gap, which the barrier for electrons subtracts, is unchecked, as are the density, the permittivity and the bonds.", "properties": {}}, "caveats": ["The potential feels no long-range field, and it sets where the ions near the interface end up, and so the interface's dipole. Melting eight pairs again in r²SCAN moved their mean barriers by up to 0.7 eV, and the standard errors leave that out.", "A stack has a gap if r²SCAN gives it over 0.3 eV at its one k-point. The others are averaged in, and the mean is unsound if they are the majority.", "By our own rule, a cell is partly crystallised if its cations' strongest Bragg peak is over half a perfect crystal's. Glassy ones have 0.15 to 0.4 of it, and some lie between.", "The hybrid's gaps of these glasses can miss those of real films by about 2 eV either way. Silica's is 9.9 eV against a measured 8.9 (Afanas'ev and Stesmans, 2000)."], "this_stack": {"electron_barrier_ev": 3.423, "hole_barrier_ev": 3.084, "r2scan_gap_at_one_k_point_ev": 1.44}, "mean_of_all_stacks": {"electron_barrier_ev": 3.245, "hole_barrier_ev": 3.261, "percent_with_a_gap": 100.0}, "partly_crystallised": false, "strongest_bragg_peak_of_the_cations": 0.217, "mean_atom_of_the_channel_faces": {"bonds_to_insulator_anions": 2.5, "bonds_to_insulator_cations": 0.625, "bonds_along_the_face": 0.0, "share_with_under_four_bonds": 0.0}, "largest_force_left_ev_angstrom": 0.139, "quench_ps": 13.8, "structure_from_learned_potential": {"lattice_angstrom": [[12.012, 0.0, 0.0], [0.0, 12.012, 0.0], [0.0, 0.0, 32.608]], "sites_fractional": [["In", 0.0324, 0.0079, 0.449], ["In", 0.2384, 0.2547, 0.4531], ["In", 0.9601, 0.4631, 0.4691], ["In", 0.2757, 0.7647, 0.4666], ["In", 0.4927, 0.0054, 0.4488], ["In", 0.7371, 0.2156, 0.4605], ["In", 0.5278, 0.5104, 0.4681], ["In", 0.7416, 0.7721, 0.4607], ["P", 0.1104, 0.387, 0.4164], ["As", 0.3693, 0.1374, 0.4076], ["P", 0.1403, 0.8623, 0.4116], ["As", 0.3748, 0.613, 0.4186], ["P", 0.6309, 0.3727, 0.4201], ["As", 0.8781, 0.1191, 0.411], ["P", 0.6288, 0.8798, 0.4078], ["As", 0.8751, 0.6273, 0.4234], ["In", 0.0048, 0.2522, 0.3678], ["In", 0.2438, 0.998, 0.3656], ["In", 0.0041, 0.7466, 0.3696], ["In", 0.2443, 0.5018, 0.3692], ["In", 0.5115, 0.2606, 0.3678], ["In", 0.7488, 0.0011, 0.3649], ["In", 0.5007, 0.7435, 0.3699], ["In", 0.747, 0.5035, 0.3711], ["P", 0.125, 0.125, 0.3223], ["As", 0.375, 0.375, 0.3223], ["P", 0.125, 0.625, 0.3223], ["As", 0.375, 0.875, 0.3223], ["P", 0.625, 0.125, 0.3223], ["As", 0.875, 0.375, 0.3223], ["P", 0.625, 0.625, 0.3223], ["As", 0.875, 0.875, 0.3223], ["In", 0.004, 0.0, 0.2763], ["In", 0.246, 0.25, 0.2763], ["In", 0.004, 0.5, 0.2763], ["In", 0.246, 0.75, 0.2763], ["In", 0.504, 0.0, 0.2763], ["In", 0.746, 0.25, 0.2763], ["In", 0.504, 0.5, 0.2763], ["In", 0.746, 0.75, 0.2763], ["P", 0.125, 0.375, 0.2302], ["As", 0.375, 0.125, 0.2302], ["P", 0.125, 0.875, 0.2302], ["As", 0.375, 0.625, 0.2302], ["P", 0.625, 0.375, 0.2302], ["As", 0.875, 0.125, 0.2302], ["P", 0.625, 0.875, 0.2302], ["As", 0.875, 0.625, 0.2302], ["In", 0.004, 0.25, 0.1842], ["In", 0.246, 0.0, 0.1842], ["In", 0.004, 0.75, 0.1842], ["In", 0.246, 0.5, 0.1842], ["In", 0.504, 0.25, 0.1842], ["In", 0.746, 0.0, 0.1842], ["In", 0.504, 0.75, 0.1842], ["In", 0.746, 0.5, 0.1842], ["P", 0.125, 0.125, 0.1381], ["As", 0.375, 0.375, 0.1381], ["P", 0.125, 0.625, 0.1381], ["As", 0.375, 0.875, 0.1381], ["P", 0.625, 0.125, 0.1381], ["As", 0.875, 0.375, 0.1381], ["P", 0.625, 0.625, 0.1381], ["As", 0.875, 0.875, 0.1381], ["In", 0.0144, 0.9938, 0.0894], ["In", 0.2414, 0.2522, 0.0912], ["In", 0.9988, 0.5117, 0.0912], ["In", 0.241, 0.7506, 0.0894], ["In", 0.5086, 0.9964, 0.093], ["In", 0.7459, 0.2509, 0.0937], ["In", 0.4962, 0.5068, 0.0925], ["In", 0.7444, 0.755, 0.0936], ["P", 0.1204, 0.3851, 0.0468], ["As", 0.3823, 0.1247, 0.0487], ["P", 0.1316, 0.8726, 0.0373], ["As", 0.3742, 0.6298, 0.0422], ["P", 0.6228, 0.3765, 0.0493], ["As", 0.8757, 0.1258, 0.0491], ["P", 0.6225, 0.8698, 0.046], ["As", 0.8837, 0.6539, 0.0448], ["In", 0.0046, 0.249, 0.0046], ["In", 0.2863, 0.9886, 0.9979], ["In", 0.981, 0.779, 0.9812], ["In", 0.2794, 0.4621, 0.0031], ["In", 0.5159, 0.2419, 0.0031], ["In", 0.7492, 0.9959, 0.0049], ["In", 0.4975, 0.7617, 0.9919], ["In", 0.7191, 0.5389, 0.0161], ["O", 0.5934, 0.2276, 0.8466], ["O", 0.8392, 0.4045, 0.6533], ["O", 0.206, 0.7123, 0.8984], ["O", 0.4257, 0.1746, 0.7493], ["O", 0.1003, 0.8924, 0.7626], ["Al", 0.3071, 0.9873, 0.5337], ["O", 0.8088, 0.9766, 0.5799], ["O", 0.4149, 0.3157, 0.8791], ["O", 0.6461, 0.1257, 0.9762], ["O", 0.9238, 0.6948, 0.7828], ["Al", 0.411, 0.6439, 0.8027], ["O", 0.4712, 0.7373, 0.7635], ["O", 0.7889, 0.6283, 0.6713], ["Al", 0.8981, 0.5258, 0.6771], ["Al", 0.5186, 0.2648, 0.7271], ["Al", 0.329, 0.2145, 0.6242], ["Al", 0.439, 0.0428, 0.7661], ["O", 0.6194, 0.0966, 0.4777], ["Al", 0.1432, 0.1728, 0.5272], ["Al", 0.5447, 0.589, 0.9322], ["O", 0.4133, 0.8853, 0.8898], ["O", 0.642, 0.3978, 0.5929], ["Al", 0.01, 0.8184, 0.7923], ["Al", 0.8071, 0.3772, 0.9302], ["O", 0.8846, 0.9352, 0.9702], ["Al", 0.1308, 0.0037, 0.6077], ["Al", 0.3883, 0.5841, 0.5482], ["O", 0.0931, 0.5324, 0.8714], ["Al", 0.6423, 0.6281, 0.6831], ["Al", 0.7165, 0.1072, 0.6931], ["Al", 0.0838, 0.1794, 0.7696], ["O", 0.1223, 0.6379, 0.5938], ["Al", 0.063, 0.4033, 0.7115], ["O", 0.401, 0.6655, 0.594], ["O", 0.2289, 0.2754, 0.9061], ["O", 0.8807, 0.4751, 0.8965], ["Al", 0.8052, 0.1235, 0.7866], ["O", 0.438, 0.8546, 0.4704], ["Al", 0.9761, 0.558, 0.7776], ["O", 0.2046, 0.432, 0.7245], ["O", 0.1589, 0.1549, 0.8134], ["O", 0.7309, 0.978, 0.6622], ["Al", 0.1547, 0.6404, 0.8381], ["O", 0.9506, 0.5026, 0.7283], ["Al", 0.4816, 0.0086, 0.5996], ["O", 0.5501, 0.016, 0.803], ["Al", 0.1522, 0.5835, 0.9196], ["Al", 0.2895, 0.2606, 0.8542], ["O", 0.6848, 0.2944, 0.9177], ["O", 0.8857, 0.8899, 0.8028], ["O", 0.2227, 0.9008, 0.5035], ["O", 0.8324, 0.1249, 0.5157], ["Al", 0.548, 0.1169, 0.5249], ["Al", 0.2069, 0.9679, 0.7418], ["O", 0.2567, 0.492, 0.938], ["O", 0.9966, 0.0397, 0.6236], ["O", 0.0537, 0.3215, 0.7592], ["Al", 0.6494, 0.8598, 0.6525], ["Al", 0.1031, 0.842, 0.8838], ["Al", 0.4574, 0.8006, 0.5874], ["Al", 0.2515, 0.8046, 0.6742], ["O", 0.7322, 0.0525, 0.746], ["Al", 0.824, 0.6927, 0.6204], ["O", 0.3059, 0.9942, 0.7817], ["Al", 0.8806, 0.2531, 0.532], ["O", 0.6026, 0.7732, 0.6919], ["O", 0.2565, 0.3635, 0.8179], ["Al", 0.1557, 0.5664, 0.6409], ["O", 0.7528, 0.0495, 0.8309], ["O", 0.5922, 0.0168, 0.5633], ["O", 0.7149, 0.7934, 0.6099], ["O", 0.3822, 0.3333, 0.9752], ["Al", 0.2335, 0.4586, 0.779], ["Al", 0.844, 0.9439, 0.851], ["O", 0.1804, 0.8925, 0.641], ["O", 0.4485, 0.395, 0.7105], ["Al", 0.9051, 0.3141, 0.7754], ["O", 0.6134, 0.5742, 0.7312], ["O", 0.5566, 0.2556, 0.5327], ["O", 0.0438, 0.4973, 0.6635], ["Al", 0.3166, 0.9948, 0.8921], ["O", 0.1449, 0.3898, 0.5932], ["Al", 0.3153, 0.4092, 0.6903], ["O", 0.5483, 0.5755, 0.6491], ["O", 0.2939, 0.6825, 0.8319], ["Al", 0.7765, 0.4353, 0.6027], ["O", 0.4328, 0.6854, 0.9321], ["Al", 0.6937, 0.143, 0.9257], ["O", 0.5632, 0.7993, 0.5496], ["Al", 0.942, 0.1989, 0.9054], ["O", 0.5986, 0.6178, 0.9814], ["O", 0.2596, 0.519, 0.5421], ["Al", 0.4544, 0.8142, 0.7166], ["Al", 0.5034, 0.4795, 0.7534], ["O", 0.1305, 0.1298, 0.476], ["Al", 0.1279, 0.5941, 0.5427], ["O", 0.9679, 0.9364, 0.8778], ["O", 0.7568, 0.876, 0.5144], ["O", 0.6573, 0.6244, 0.8981], ["O", 0.9445, 0.1503, 0.7809], ["Al", 0.1802, 0.1668, 0.9378], ["O", 0.8264, 0.5695, 0.5935], ["Al", 0.7966, 0.7642, 0.8074], ["O", 0.6058, 0.6688, 0.4791], ["O", 0.7772, 0.2654, 0.8007], ["O", 0.8748, 0.3479, 0.5744], ["O", 0.7136, 0.6442, 0.8128], ["Al", 0.5606, 0.3473, 0.8856], ["Al", 0.3723, 0.7299, 0.8836], ["O", 0.9436, 0.7636, 0.6306], ["O", 0.8521, 0.3353, 0.4881], ["O", 0.7666, 0.8199, 0.8613], ["Al", 0.0831, 0.7767, 0.6201], ["O", 0.807, 0.486, 0.9655], ["O", 0.2396, 0.2845, 0.5187], ["Al", 0.4138, 0.6143, 0.646], ["Al", 0.7272, 0.7538, 0.9087], ["O", 0.1216, 0.7085, 0.5092], ["Al", 0.8564, 0.9837, 0.5284], ["Al", 0.0963, 0.8495, 0.5249], ["Al", 0.9714, 0.9816, 0.9296], ["Al", 0.6098, 0.0839, 0.8455], ["O", 0.3753, 0.9192, 0.575], ["O", 0.4426, 0.9212, 0.9708], ["O", 0.1238, 0.5638, 0.7906], ["Al", 0.9801, 0.4297, 0.8595], ["O", 0.0254, 0.2461, 0.5419], ["O", 0.299, 0.5189, 0.6525], ["O", 0.0908, 0.8703, 0.5765], ["O", 0.6883, 0.8129, 0.7719], ["O", 0.8457, 0.2908, 0.7269], ["Al", 0.234, 0.0406, 0.8247], ["O", 0.44, 0.1294, 0.6188], ["O", 0.0746, 0.8707, 0.9368], ["Al", 0.612, 0.5846, 0.8468], ["O", 0.5745, 0.3523, 0.7678], ["O", 0.413, 0.0658, 0.5108], ["Al", 0.0195, 0.3807, 0.5677], ["O", 0.3852, 0.7379, 0.6736], ["O", 0.0387, 0.2783, 0.6788], ["O", 0.5219, 0.8871, 0.6266], ["O", 0.8489, 0.7127, 0.9353], ["O", 0.3023, 0.8846, 0.7145], ["O", 0.9738, 0.2874, 0.8664], ["O", 0.0709, 0.7632, 0.8381], ["Al", 0.2598, 0.3786, 0.5601], ["O", 0.1958, 0.0652, 0.5575], ["O", 0.5924, 0.0493, 0.8987], ["O", 0.4864, 0.6773, 0.8524], ["O", 0.9823, 0.9332, 0.5056], ["Al", 0.8853, 0.2776, 0.677], ["O", 0.2045, 0.1248, 0.6318], ["O", 0.5369, 0.5591, 0.7985], ["Al", 0.8969, 0.5761, 0.9365], ["Al", 0.8552, 0.027, 0.629], ["O", 0.6347, 0.8391, 0.9357], ["O", 0.0313, 0.4873, 0.5283], ["O", 0.514, 0.947, 0.732], ["Al", 0.3528, 0.3784, 0.9238], ["O", 0.6092, 0.1979, 0.6951], ["O", 0.3342, 0.1081, 0.8568], ["O", 0.6348, 0.4339, 0.8501], ["O", 0.0361, 0.6059, 0.9516], ["O", 0.1546, 0.1801, 0.9895], ["O", 0.3592, 0.533, 0.7682], ["O", 0.9277, 0.4457, 0.8082], ["O", 0.2754, 0.0531, 0.9378], ["O", 0.2023, 0.9404, 0.8635], ["O", 0.8255, 0.1544, 0.6583], ["Al", 0.6133, 0.6769, 0.7714], ["Al", 0.6847, 0.8877, 0.5642], ["Al", 0.1565, 0.1877, 0.6775], ["O", 0.9095, 0.284, 0.9489], ["O", 0.3763, 0.3303, 0.5886], ["Al", 0.526, 0.361, 0.5661], ["Al", 0.5095, 0.7609, 0.5014], ["O", 0.0482, 0.1092, 0.9221], ["O", 0.3865, 0.6909, 0.5137], ["O", 0.156, 0.6992, 0.6648], ["O", 0.1528, 0.1068, 0.7251], ["Al", 0.6364, 0.9469, 0.7638], ["O", 0.4829, 0.4804, 0.5325], ["Al", 0.5251, 0.9265, 0.9247], ["O", 0.279, 0.2794, 0.6701], ["O", 0.829, 0.0999, 0.9093], ["O", 0.5031, 0.4534, 0.9207], ["Al", 0.6508, 0.3278, 0.8122]]}, "structure_after_r2scan": {"lattice_angstrom": [[12.012, 0.0, 0.0], [0.0, 12.012, 0.0], [0.0, 0.0, 32.608]], "sites_fractional": [["In", 0.025, 0.0008, 0.4499], ["In", 0.2336, 0.2479, 0.4541], ["In", 0.9545, 0.4532, 0.4695], ["In", 0.2694, 0.7561, 0.4665], ["In", 0.4867, 0.9967, 0.449], ["In", 0.7284, 0.2074, 0.4619], ["In", 0.5229, 0.5029, 0.4688], ["In", 0.7364, 0.763, 0.4618], ["P", 0.1073, 0.382, 0.4171], ["As", 0.367, 0.1338, 0.4085], ["P", 0.1368, 0.8591, 0.4117], ["As", 0.3727, 0.6073, 0.4187], ["P", 0.6284, 0.3679, 0.4206], ["As", 0.8737, 0.1162, 0.4121], ["P", 0.6261, 0.8739, 0.4085], ["As", 0.8734, 0.6222, 0.4243], ["In", 0.0014, 0.2481, 0.3683], ["In", 0.2413, 0.9959, 0.366], ["In", 0.0007, 0.7436, 0.3697], ["In", 0.2411, 0.4979, 0.3693], ["In", 0.5087, 0.2572, 0.3682], ["In", 0.7458, 0.9978, 0.3656], ["In", 0.4976, 0.7397, 0.37], ["In", 0.7452, 0.501, 0.3717], ["P", 0.125, 0.125, 0.3223], ["As", 0.375, 0.375, 0.3223], ["P", 0.125, 0.625, 0.3223], ["As", 0.375, 0.875, 0.3223], ["P", 0.625, 0.125, 0.3223], ["As", 0.875, 0.375, 0.3223], ["P", 0.625, 0.625, 0.3223], ["As", 0.875, 0.875, 0.3223], ["In", 0.004, 0.0, 0.2763], ["In", 0.246, 0.25, 0.2763], ["In", 0.004, 0.5, 0.2763], ["In", 0.246, 0.75, 0.2763], ["In", 0.504, 0.0, 0.2763], ["In", 0.746, 0.25, 0.2763], ["In", 0.504, 0.5, 0.2763], ["In", 0.746, 0.75, 0.2763], ["P", 0.125, 0.375, 0.2302], ["As", 0.375, 0.125, 0.2302], ["P", 0.125, 0.875, 0.2302], ["As", 0.375, 0.625, 0.2302], ["P", 0.625, 0.375, 0.2302], ["As", 0.875, 0.125, 0.2302], ["P", 0.625, 0.875, 0.2302], ["As", 0.875, 0.625, 0.2302], ["In", 0.004, 0.25, 0.1842], ["In", 0.246, 0.0, 0.1842], ["In", 0.004, 0.75, 0.1842], ["In", 0.246, 0.5, 0.1842], ["In", 0.504, 0.25, 0.1842], ["In", 0.746, 0.0, 0.1842], ["In", 0.504, 0.75, 0.1842], ["In", 0.746, 0.5, 0.1842], ["P", 0.125, 0.125, 0.1381], ["As", 0.375, 0.375, 0.1381], ["P", 0.125, 0.625, 0.1381], ["As", 0.375, 0.875, 0.1381], ["P", 0.625, 0.125, 0.1381], ["As", 0.875, 0.375, 0.1381], ["P", 0.625, 0.625, 0.1381], ["As", 0.875, 0.875, 0.1381], ["In", 0.0138, 0.9934, 0.0892], ["In", 0.2415, 0.2512, 0.0909], ["In", 0.9992, 0.5104, 0.0912], ["In", 0.241, 0.7498, 0.0894], ["In", 0.5079, 0.9967, 0.0928], ["In", 0.7462, 0.25, 0.0936], ["In", 0.4965, 0.5061, 0.0923], ["In", 0.7446, 0.7545, 0.0933], ["P", 0.1197, 0.3832, 0.0465], ["As", 0.3798, 0.1224, 0.0486], ["P", 0.1287, 0.8699, 0.0376], ["As", 0.3741, 0.629, 0.0425], ["P", 0.6218, 0.3739, 0.0494], ["As", 0.8743, 0.1245, 0.0489], ["P", 0.6209, 0.8683, 0.0463], ["As", 0.8836, 0.6509, 0.0449], ["In", 0.0054, 0.2449, 0.0042], ["In", 0.2818, 0.9868, 0.998], ["In", 0.9774, 0.7737, 0.9817], ["In", 0.2792, 0.4619, 0.0037], ["In", 0.5142, 0.2389, 0.0036], ["In", 0.7474, 0.9941, 0.0051], ["In", 0.4989, 0.7592, 0.9918], ["In", 0.7182, 0.5365, 0.0163], ["O", 0.5901, 0.2189, 0.8481], ["O", 0.8315, 0.3949, 0.6522], ["O", 0.2053, 0.7087, 0.9013], ["O", 0.4184, 0.1649, 0.7498], ["O", 0.0945, 0.8821, 0.7644], ["Al", 0.2992, 0.9774, 0.534], ["O", 0.8008, 0.9674, 0.5808], ["O", 0.4128, 0.3062, 0.8813], ["O", 0.642, 0.1218, 0.9768], ["O", 0.9172, 0.685, 0.7849], ["Al", 0.4023, 0.6324, 0.8041], ["O", 0.4621, 0.7264, 0.7645], ["O", 0.7798, 0.6157, 0.6712], ["Al", 0.891, 0.5148, 0.677], ["Al", 0.5103, 0.256, 0.7276], ["Al", 0.3208, 0.2025, 0.6247], ["Al", 0.4306, 0.0333, 0.7664], ["O", 0.6139, 0.0849, 0.4788], ["Al", 0.1363, 0.1624, 0.5275], ["Al", 0.5391, 0.583, 0.933], ["O", 0.4085, 0.8786, 0.8906], ["O", 0.6335, 0.3832, 0.5944], ["Al", 0.0031, 0.8085, 0.7935], ["Al", 0.8044, 0.3722, 0.931], ["O", 0.8822, 0.9302, 0.9713], ["Al", 0.1218, 0.9912, 0.6081], ["Al", 0.382, 0.5737, 0.5485], ["O", 0.0884, 0.5258, 0.872], ["Al", 0.6336, 0.6155, 0.6836], ["Al", 0.7055, 0.094, 0.6932], ["Al", 0.0725, 0.1672, 0.7675], ["O", 0.1156, 0.6263, 0.5939], ["Al", 0.0544, 0.3925, 0.7119], ["O", 0.3934, 0.655, 0.5946], ["O", 0.2262, 0.2698, 0.9079], ["O", 0.8763, 0.4703, 0.8969], ["Al", 0.7958, 0.112, 0.7867], ["O", 0.4318, 0.8458, 0.4706], ["Al", 0.9689, 0.5489, 0.7775], ["O", 0.1971, 0.4205, 0.7248], ["O", 0.1382, 0.1361, 0.812], ["O", 0.7209, 0.9669, 0.6624], ["Al", 0.1468, 0.6296, 0.8367], ["O", 0.9489, 0.5006, 0.7278], ["Al", 0.4726, 0.9978, 0.6004], ["O", 0.5424, 0.0074, 0.8036], ["Al", 0.1492, 0.5785, 0.92], ["Al", 0.2889, 0.2544, 0.8565], ["O", 0.6805, 0.29, 0.9193], ["O", 0.8784, 0.8803, 0.8033], ["O", 0.2159, 0.8895, 0.5043], ["O", 0.8247, 0.1151, 0.5166], ["Al", 0.5413, 0.1064, 0.5256], ["Al", 0.1992, 0.9572, 0.742], ["O", 0.2535, 0.4867, 0.9388], ["O", 0.9882, 0.0278, 0.6249], ["O", 0.0471, 0.3122, 0.7602], ["Al", 0.6396, 0.8478, 0.6529], ["Al", 0.1001, 0.8332, 0.8847], ["Al", 0.4482, 0.7903, 0.5872], ["Al", 0.2422, 0.7918, 0.6749], ["O", 0.722, 0.0413, 0.7463], ["Al", 0.8137, 0.6807, 0.6201], ["O", 0.2983, 0.9852, 0.782], ["Al", 0.8741, 0.2431, 0.5322], ["O", 0.5938, 0.7611, 0.6923], ["O", 0.2499, 0.3493, 0.8187], ["Al", 0.1472, 0.5538, 0.6409], ["O", 0.7465, 0.0403, 0.8319], ["O", 0.5842, 0.0076, 0.5647], ["O", 0.7063, 0.7831, 0.6103], ["O", 0.3783, 0.33, 0.9771], ["Al", 0.2254, 0.4438, 0.7794], ["Al", 0.8381, 0.934, 0.8513], ["O", 0.1702, 0.8803, 0.642], ["O", 0.4397, 0.3851, 0.7113], ["Al", 0.8976, 0.3057, 0.7754], ["O", 0.6046, 0.5634, 0.7319], ["O", 0.5518, 0.2459, 0.5323], ["O", 0.0357, 0.4828, 0.6627], ["Al", 0.3113, 0.9879, 0.8914], ["O", 0.1384, 0.3767, 0.5937], ["Al", 0.3069, 0.3972, 0.6903], ["O", 0.5389, 0.5627, 0.65], ["O", 0.285, 0.6721, 0.8329], ["Al", 0.7679, 0.4244, 0.6023], ["O", 0.4281, 0.68, 0.934], ["Al", 0.6882, 0.1381, 0.9259], ["O", 0.5549, 0.7913, 0.5498], ["Al", 0.9367, 0.1925, 0.9059], ["O", 0.5948, 0.6113, 0.9822], ["O", 0.2534, 0.5081, 0.5428], ["Al", 0.4445, 0.8022, 0.7174], ["Al", 0.4945, 0.4694, 0.7544], ["O", 0.126, 0.1216, 0.476], ["Al", 0.1217, 0.5832, 0.5428], ["O", 0.9613, 0.9293, 0.8784], ["O", 0.7501, 0.8666, 0.5155], ["O", 0.6513, 0.6171, 0.8987], ["O", 0.9315, 0.1417, 0.7761], ["Al", 0.1762, 0.1594, 0.9382], ["O", 0.8127, 0.5594, 0.5923], ["Al", 0.789, 0.7547, 0.8076], ["O", 0.601, 0.6602, 0.48], ["O", 0.7691, 0.2546, 0.8], ["O", 0.8676, 0.3377, 0.5744], ["O", 0.7057, 0.6357, 0.8135], ["Al", 0.5572, 0.3405, 0.8867], ["Al", 0.3646, 0.7218, 0.8855], ["O", 0.9356, 0.7468, 0.6306], ["O", 0.846, 0.3262, 0.4886], ["O", 0.7599, 0.8113, 0.862], ["Al", 0.0749, 0.7638, 0.6205], ["O", 0.8065, 0.4803, 0.9667], ["O", 0.2331, 0.2739, 0.5196], ["Al", 0.405, 0.6026, 0.6463], ["Al", 0.7214, 0.7459, 0.9093], ["O", 0.1145, 0.6977, 0.5094], ["Al", 0.8489, 0.9742, 0.5292], ["Al", 0.089, 0.8385, 0.5252], ["Al", 0.9667, 0.9752, 0.9299], ["Al", 0.6035, 0.0749, 0.8459], ["O", 0.3664, 0.9091, 0.5754], ["O", 0.44, 0.9191, 0.9719], ["O", 0.1162, 0.5512, 0.7908], ["Al", 0.9737, 0.4232, 0.8594], ["O", 0.0183, 0.2348, 0.5423], ["O", 0.2907, 0.5067, 0.6525], ["O", 0.0825, 0.8583, 0.577], ["O", 0.6798, 0.8033, 0.7726], ["O", 0.8416, 0.3031, 0.7263], ["Al", 0.2229, 0.0317, 0.8243], ["O", 0.4315, 0.1167, 0.6212], ["O", 0.07, 0.8644, 0.9374], ["Al", 0.6048, 0.5756, 0.8474], ["O", 0.5646, 0.3421, 0.7691], ["O", 0.4058, 0.0565, 0.5121], ["Al", 0.0129, 0.369, 0.5682], ["O", 0.3755, 0.7237, 0.6752], ["O", 0.0297, 0.2657, 0.68], ["O", 0.5122, 0.8751, 0.6272], ["O", 0.8428, 0.7064, 0.9363], ["O", 0.2938, 0.8727, 0.715], ["O", 0.966, 0.2813, 0.8669], ["O", 0.0645, 0.7532, 0.8397], ["Al", 0.2535, 0.3679, 0.5608], ["O", 0.1862, 0.0532, 0.5577], ["O", 0.5869, 0.0421, 0.8996], ["O", 0.4766, 0.6643, 0.8544], ["O", 0.9755, 0.9242, 0.5064], ["Al", 0.876, 0.2697, 0.6773], ["O", 0.1963, 0.1127, 0.6315], ["O", 0.5293, 0.5503, 0.7994], ["Al", 0.8938, 0.571, 0.9369], ["Al", 0.8466, 0.0182, 0.6298], ["O", 0.6289, 0.8314, 0.937], ["O", 0.0255, 0.4758, 0.529], ["O", 0.5043, 0.9355, 0.7328], ["Al", 0.3503, 0.3728, 0.9252], ["O", 0.6026, 0.1889, 0.6963], ["O", 0.3232, 0.1026, 0.8562], ["O", 0.6296, 0.4254, 0.8506], ["O", 0.0328, 0.6012, 0.952], ["O", 0.1538, 0.1691, 0.9904], ["O", 0.3509, 0.5196, 0.7703], ["O", 0.9195, 0.4377, 0.8083], ["O", 0.2716, 0.0465, 0.9373], ["O", 0.1968, 0.932, 0.8639], ["O", 0.8182, 0.143, 0.661], ["Al", 0.6046, 0.6668, 0.772], ["Al", 0.6767, 0.8785, 0.5649], ["Al", 0.1469, 0.1756, 0.6767], ["O", 0.9072, 0.2791, 0.9495], ["O", 0.3701, 0.3181, 0.589], ["Al", 0.519, 0.3493, 0.5663], ["Al", 0.5028, 0.7521, 0.5015], ["O", 0.0429, 0.1036, 0.9233], ["O", 0.3808, 0.6803, 0.5139], ["O", 0.1474, 0.686, 0.6652], ["O", 0.1439, 0.0943, 0.7242], ["Al", 0.6266, 0.936, 0.7642], ["O", 0.4771, 0.4699, 0.5333], ["Al", 0.52, 0.9204, 0.9251], ["O", 0.2701, 0.2675, 0.6702], ["O", 0.8235, 0.0949, 0.9111], ["O", 0.4982, 0.4471, 0.9218], ["Al", 0.6442, 0.3187, 0.8127]]}, "definitions": "The barrier for holes is the channel's valence edge less the insulator's, and that for electrons is the insulator's conduction edge less the channel's. By our own rule, the glass's valence edge passes over one filled level for every 20 anions, which in oxides usually puts it 0.2 to 0.7 eV under the highest, and with nitrogen can put it further. Its conduction edge passes over up to as many empty levels that are spread over fewer than ten atoms.", "run_times": ["r²SCAN and HSE06 on the channel's crystal in our DFT code (8 atoms): 118 s on 16 vCPUs (AMD EPYC).", "melt, quench and vibrations of the glass with PET-MAD, 6 runs (125 atoms): 1,840 to 2,189 s each on 4 vCPUs (Intel Xeon).", "r²SCAN relaxation of the glass in our DFT code, 6 runs (125 atoms): 111 to 282 s each on 16 vCPUs (AMD EPYC, Intel Xeon).", "levels of the glass in our DFT code, once with HSE06 and twice with dielectric-dependent PBE0, 6 runs (125 atoms): 141 to 354 s each on 16 vCPUs (AMD EPYC, Intel Xeon).", "melt and quench of the insulator on the channel with PET-MAD, 10 runs (275 atoms): 788 to 2,687 s each on 16 vCPUs (AMD EPYC, Intel Xeon).", "r²SCAN relaxation of the stack in our DFT code, 10 runs (275 atoms): 160 to 617 s each on 16 vCPUs (AMD EPYC, Intel Xeon)."]}